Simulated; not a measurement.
{"formula": "MnGe2Cl6", "space_group": "C2/m", "property": "electric field gradients and quadrupole couplings", "method": {"name": "r²SCAN+U+rVV10 (U = 1.7 eV on Mn)", "program": "dft", "known_error": "In our tests on 74 crystals, none a known magnet or with a U, 83 quadrupole couplings lay typically 10% from the measured ones, but small ones can be far off, and in four salts with nearly degenerate d orbitals Fe's Mössbauer splittings were mostly 1.6 to 3 times too large."}, "notes": ["The gradients are for atoms at rest. Vzz is the tensor's principal value of largest size. A coupling is the size of eQVzz/h, for the isotope's tabulated quadrupole moment Q (Stone, IAEA, INDC(NDS)-0833, 2021). A site's number counts its element's sites in the structure's order.", "The gradients are those of the magnetic state, whose order, uneven filling of the orbitals or slight distortion can give a site a gradient or an asymmetry that the structure's symmetry forbids. Where it makes a site's atoms differ, the largest is given. An NQR line leaves out the hyperfine field of that order, which would split it.", "The remaining notes are on the crystal's structure and ground state.", "In our tests on five chlorides and bromides, the gap in r²SCAN with a U was up to 1.5 eV too narrow.", "r²SCAN+U+rVV10 can choose the wrong magnetic order, or give one to a crystal that really has none."], "caution": "Some of these results are doubtful; see the notes after them.", "structure": {"cell": {"a": 13.597, "b": 3.792, "c": 8.187, "beta": 86.94}, "sites": [["Mn", "2a", 0, 0, 0], ["Ge", "4i", 0.3822, 0, 0.6471], ["Cl", "4i", -0.034, 0, 0.296], ["Cl", "4i", 0.2388, 0, 0.3227], ["Cl", "4i", 0.375, 0, 0.9487]], "relaxed_in": "r²SCAN+U+rVV10 (U = 1.7 eV on Mn)", "starting_structure": "a calculated one from the Alexandria database"}, "values": {"sites": {"Mn": {"Vzz_1e21_V_per_m2": -4.54, "asymmetry": 0.26, "isotope": "55Mn", "quadrupole_coupling_size_MHz": 36.2, "highest_NQR_line_MHz": 10.7}, "Ge": {"Vzz_1e21_V_per_m2": -3.65, "asymmetry": 0.91, "isotope": "73Ge", "quadrupole_coupling_size_MHz": 17.3, "highest_NQR_line_MHz": 2.68}, "Cl1": {"Vzz_1e21_V_per_m2": 2.96, "asymmetry": 0.77, "Vzz_axis": "at 19° to its shortest bond (to Mn)", "isotope": "35Cl", "quadrupole_coupling_size_MHz": 5.84, "highest_NQR_line_MHz": 3.19}, "Cl2": {"Vzz_1e21_V_per_m2": -12.0, "asymmetry": 0.47, "Vzz_axis": "along c", "isotope": "35Cl", "quadrupole_coupling_size_MHz": 23.6, "highest_NQR_line_MHz": 12.2}, "Cl3": {"Vzz_1e21_V_per_m2": 8.56, "asymmetry": 0.42, "Vzz_axis": "towards a neighbouring Ge", "isotope": "35Cl", "quadrupole_coupling_size_MHz": 16.9, "highest_NQR_line_MHz": 8.7}}}, "ground_state": {"method": "r²SCAN+U+rVV10", "program": "dft", "energy_above_hull_meV_per_atom": 37, "magnetic_order": "antiferromagnetic"}, "notes_on_the_results": {"notes": ["By Löwdin's projections, Cl1's p orbital along the axis of Vzz holds 1.82 electrons, and the two across it 1.84 each on average; Cl2's p orbital along the axis of Vzz holds 1.93 electrons, and the two across it 1.70 each on average; Cl3's p orbital along the axis of Vzz holds 1.68 electrons, and the two across it 1.89 each on average. These counts move charge from anions to cations, so they compare only between sites with like neighbours, and to about 0.03 electron. In our tests such counts followed large changes of a gradient, but not always those of about 10%.", "Where the asymmetry is near 1, Vzz's sign and axis say little.", "The remaining notes are on the crystal's structure and ground state.", "The crystal's relaxation moved far from the starting structure."]}, "run_times": {"this_property": ["r²SCAN+U+rVV10 single point with electric field gradients (18 atoms, 120 k-points, spin-polarised): 40 s on 16 vCPUs (Intel Xeon).", "r²SCAN+U+rVV10 single point (18 atoms, 120 k-points, spin-polarised): 35 s on 16 vCPUs (AMD EPYC).", "Together these used 20 vCPU-minutes."]}}